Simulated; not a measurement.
{"formula": "C32H28MnO10", "space_group": "P-1", "property": "one free layer's structure and bands, and the energy to peel it off the crystal", "method": {"name": "r²SCAN+rVV10, with HSE06 for the gap that is marked so", "program": "dft", "known_error": "Layers with moments or a Hubbard U are all but untested against measurement, and in our tests of r²SCAN+rVV10 on others its exfoliation energies lay within the wide scatter of measurements for three crystals and 35% under the one measurement for a fourth, the gaps of 11 monolayers were on average a fifth narrower than tunnelling spectra give on a substrate (which itself narrows them), and the ionisation energies of three dichalcogenides were within 0.15 eV of the usual values on a substrate, so that with the narrow gaps their affinities came out 0.4 to 0.6 eV too large, while wide-gap BN's ionisation energy was 1.5 eV too small. Those tests were all without HSE06."}, "notes": ["The layers touch through hydrogen atoms and may be held by hydrogen bonds, which hold none of the crystals in our tests.", "The gap is called direct or indirect in the zone of the layer's magnetic cell.", "Here k is in the reciprocal vectors of the layer's cell.", "The layer's values leave out spin–orbit coupling.", "The free layer keeps the order of spins that it has within the crystal, and no other was tried.", "The shortest contact between the crystal's layers is H–O.", "The layer was relaxed with about 14 Å of vacuum between its images, keeping its symmetry, and wasn't tested for distortions or unstable vibrations. Its cell is converged to about 0.3% by its stress, with any steps made between relaxations in fixed cells.", "The space group and the ground state are the bulk crystal's, as are the sizes of the errors in the later notes, though their warnings about the method hold for the layer too.", "The remaining notes are on the crystal's structure and ground state.", "Without a U, the gap in r²SCAN+rVV10 of a compound with moments on an open d shell can be several times too narrow.", "r²SCAN+rVV10 can choose the wrong magnetic order, or give one to a crystal that really has none."], "caution": "Some of these results are doubtful; see the notes after them.", "structure": {"free_layer": {"layer_group_in_its_standard_setting": "p-1", "cell": {"a": 9.001, "b": 17.495, "gamma": 91.84}, "columns": ["element", "x", "y", "height_Å", "moment_within_its_sphere_μB"], "atoms": [["Mn", 0.0, 0.0, 0.0, 4.17], ["Mn", 0.5, 0.0, 0.0, -4.17], ["H", 0.4868, 0.6864, -5.822, 0.0], ["H", 0.9868, 0.6864, -5.822, 0.0], ["H", 0.3541, 0.41, -5.617, 0.0], ["H", 0.8541, 0.41, -5.617, 0.0], ["H", 0.3606, 0.6508, -4.577, 0.0], ["H", 0.8606, 0.6508, -4.577, 0.0], ["H", 0.2269, 0.361, -4.516, 0.0], ["H", 0.7269, 0.361, -4.516, 0.0], ["H", 0.0146, 0.7124, -4.114, 0.0], ["H", 0.5146, 0.7124, -4.114, 0.0], ["H", 0.3846, 0.413, -3.856, 0.0], ["H", 0.8846, 0.413, -3.856, 0.0], ["H", 0.434, 0.0018, -2.637, 0.0], ["H", 0.934, 0.0018, -2.637, 0.0], ["H", 0.4434, 0.6434, -2.384, 0.0], ["H", 0.9434, 0.6434, -2.384, 0.0], ["H", 0.2024, 0.3987, -2.339, 0.0], ["H", 0.7025, 0.3987, -2.339, 0.0], ["H", 0.041, 0.1827, -1.861, 0.0], ["H", 0.541, 0.1827, -1.861, 0.0], ["H", 0.2923, 0.0048, -1.735, 0.0], ["H", 0.7923, 0.0048, -1.735, 0.0], ["H", 0.4653, 0.3173, -1.723, 0.0], ["H", 0.9654, 0.3173, -1.723, 0.0], ["H", 0.2226, 0.6428, -1.446, 0.0], ["H", 0.7226, 0.6428, -1.446, 0.0], ["H", 0.1449, 0.7769, -1.279, 0.0], ["H", 0.6449, 0.7769, -1.279, 0.0], ["H", 0.3551, 0.2231, 1.279, 0.0], ["H", 0.8551, 0.2231, 1.279, 0.0], ["H", 0.2774, 0.3572, 1.446, 0.0], ["H", 0.7774, 0.3572, 1.446, 0.0], ["H", 0.0347, 0.6827, 1.723, 0.0], ["H", 0.5346, 0.6827, 1.723, 0.0], ["H", 0.2077, 0.9952, 1.735, 0.0], ["H", 0.7077, 0.9952, 1.735, 0.0], ["H", 0.459, 0.8173, 1.861, 0.0], ["H", 0.959, 0.8173, 1.861, 0.0], ["H", 0.2975, 0.6013, 2.339, 0.0], ["H", 0.7975, 0.6013, 2.339, 0.0], ["H", 0.0566, 0.3566, 2.384, 0.0], ["H", 0.5566, 0.3566, 2.384, 0.0], ["H", 0.066, 0.9982, 2.637, 0.0], ["H", 0.566, 0.9982, 2.637, 0.0], ["H", 0.1154, 0.587, 3.856, 0.0], ["H", 0.6154, 0.587, 3.856, 0.0], ["H", 0.4854, 0.2876, 4.114, 0.0], ["H", 0.9854, 0.2876, 4.114, 0.0], ["H", 0.2731, 0.639, 4.516, 0.0], ["H", 0.7731, 0.639, 4.516, 0.0], ["H", 0.1394, 0.3492, 4.577, 0.0], ["H", 0.6394, 0.3492, 4.577, 0.0], ["H", 0.1459, 0.59, 5.617, 0.0], ["H", 0.6459, 0.59, 5.617, 0.0], ["H", 0.0132, 0.3136, 5.822, 0.0], ["H", 0.5132, 0.3136, 5.822, 0.0], ["C", 0.4766, 0.6668, -4.793, 0.0], ["C", 0.9766, 0.6668, -4.793, 0.0], ["C", 0.3003, 0.4116, -4.644, 0.0], ["C", 0.8003, 0.4116, -4.644, 0.0], ["C", 0.0649, 0.5646, -3.513, 0.0], ["C", 0.5649, 0.5646, -3.513, 0.0], ["C", 0.1446, 0.4951, -3.492, 0.0], ["C", 0.6446, 0.4951, -3.492, 0.0], ["C", 0.4963, 0.589, -2.378, 0.0], ["C", 0.9963, 0.589, -2.378, 0.0], ["C", 0.1418, 0.4509, -2.364, 0.0], ["C", 0.6418, 0.4509, -2.364, 0.0], ["C", 0.0648, 0.4729, -1.186, 0.0], ["C", 0.5648, 0.4729, -1.186, 0.0], ["C", 0.4961, 0.5458, -1.17, 0.0], ["C", 0.9961, 0.5458, -1.17, 0.0], ["C", 0.0936, 0.2216, -1.15, 0.0], ["C", 0.5936, 0.2216, -1.15, 0.0], ["C", 0.0518, 0.2969, -1.071, 0.0], ["C", 0.5518, 0.2969, -1.071, 0.0], ["C", 0.2754, 0.681, -0.727, 0.0], ["C", 0.7754, 0.681, -0.727, 0.0], ["C", 0.2317, 0.756, -0.638, 0.0], ["C", 0.7317, 0.756, -0.638, 0.0], ["C", 0.2515, 0.1144, -0.397, 0.0], ["C", 0.7515, 0.1144, -0.397, 0.0], ["C", 0.2026, 0.1944, -0.297, 0.0], ["C", 0.7026, 0.1944, -0.297, 0.0], ["C", 0.1159, 0.3472, -0.125, 0.0], ["C", 0.6159, 0.3472, -0.125, 0.0], ["C", 0.0639, 0.4264, -0.033, 0.0], ["C", 0.5639, 0.4264, -0.033, 0.0], ["C", 0.4361, 0.5736, 0.033, 0.0], ["C", 0.9361, 0.5736, 0.033, 0.0], ["C", 0.3841, 0.6528, 0.125, 0.0], ["C", 0.8841, 0.6528, 0.125, 0.0], ["C", 0.2974, 0.8056, 0.297, 0.0], ["C", 0.7974, 0.8056, 0.297, 0.0], ["C", 0.2485, 0.8856, 0.397, 0.0], ["C", 0.7485, 0.8856, 0.397, 0.0], ["C", 0.2683, 0.244, 0.638, 0.0], ["C", 0.7683, 0.244, 0.638, 0.0], ["C", 0.2245, 0.319, 0.727, 0.0], ["C", 0.7246, 0.319, 0.727, 0.0], ["C", 0.4482, 0.7031, 1.071, 0.0], ["C", 0.9482, 0.7031, 1.071, 0.0], ["C", 0.4064, 0.7784, 1.15, 0.0], ["C", 0.9064, 0.7784, 1.15, 0.0], ["C", 0.0039, 0.4542, 1.17, 0.0], ["C", 0.5039, 0.4542, 1.17, 0.0], ["C", 0.4352, 0.5271, 1.186, 0.0], ["C", 0.9352, 0.5271, 1.186, 0.0], ["C", 0.3582, 0.5491, 2.364, 0.0], ["C", 0.8582, 0.5491, 2.364, 0.0], ["C", 0.0037, 0.411, 2.378, 0.0], ["C", 0.5037, 0.411, 2.378, 0.0], ["C", 0.3554, 0.5049, 3.492, 0.0], ["C", 0.8554, 0.5049, 3.492, 0.0], ["C", 0.4351, 0.4354, 3.513, 0.0], ["C", 0.9351, 0.4354, 3.513, 0.0], ["C", 0.1997, 0.5884, 4.644, 0.0], ["C", 0.6997, 0.5884, 4.644, 0.0], ["C", 0.0234, 0.3332, 4.793, 0.0], ["C", 0.5234, 0.3332, 4.793, 0.0], ["O", 0.0675, 0.6021, -4.696, 0.0], ["O", 0.5675, 0.6021, -4.696, 0.0], ["O", 0.2178, 0.4794, -4.635, 0.0], ["O", 0.7178, 0.4794, -4.635, 0.0], ["O", 0.3826, 0.9752, -1.923, -0.01], ["O", 0.8826, 0.9752, -1.923, 0.01], ["O", 0.171, 0.0662, -1.074, 0.01], ["O", 0.671, 0.0662, -1.074, -0.01], ["O", 0.1295, 0.9026, -0.17, 0.01], ["O", 0.6295, 0.9026, -0.17, -0.01], ["O", 0.3705, 0.0974, 0.17, -0.01], ["O", 0.8705, 0.0974, 0.17, 0.01], ["O", 0.329, 0.9338, 1.074, -0.01], ["O", 0.829, 0.9338, 1.074, 0.01], ["O", 0.1174, 0.0248, 1.923, 0.01], ["O", 0.6174, 0.0248, 1.923, -0.01], ["O", 0.2822, 0.5206, 4.635, 0.0], ["O", 0.7822, 0.5206, 4.635, 0.0], ["O", 0.4325, 0.3978, 4.696, 0.0], ["O", 0.9325, 0.3978, 4.696, 0.0]], "relaxed_in": "r²SCAN+rVV10"}, "bulk_crystal": {"cell": {"a": 4.534, "b": 11.43, "c": 13.366, "alpha": 90.19, "beta": 96.56, "gamma": 99.38}, "sites": [["Mn", "1a", 0, 0, 0], ["H", "2i", -0.033, 0.558, 0.9075], ["H", "2i", 0.0053, 0.0622, 0.7347], ["H", "2i", 0.1532, 0.7985, 0.3962], ["H", "2i", 0.1092, 0.6933, 0.9788], ["H", "2i", 0.1763, 0.5187, 0.7628], ["H", "2i", 0.2472, 0.1781, 0.1318], ["H", "2i", 0.2343, 0.6802, 0.1576], ["H", "2i", 0.2978, 0.2376, 0.494], ["H", "2i", 0.3461, 0.6317, 0.9031], ["H", "2i", 0.2831, 0.0514, 0.4224], ["H", "2i", 0.381, 0.8453, 0.5898], ["H", "2i", 0.3979, 0.5386, 0.284], ["H", "2i", 0.4898, 0.109, 0.0937], ["H", "2i", 0.4923, 0.9679, 0.6763], ["C", "2i", 0.0101, 0.325, 0.2654], ["C", "2i", 0.0459, 0.5347, 0.6032], ["C", "2i", 0.0492, 0.2274, 0.6559], ["C", "2i", 0.0829, 0.5735, 0.706], ["C", "2i", 0.0796, 0.3914, 0.4713], ["C", "2i", 0.1161, 0.4247, 0.5741], ["C", "2i", 0.115, 0.6441, 0.9095], ["C", "2i", 0.1356, 0.1495, 0.7285], ["C", "2i", 0.1556, 0.2561, 0.3387], ["C", "2i", 0.1845, 0.2883, 0.4383], ["C", "2i", 0.2148, 0.3416, 0.6506], ["C", "2i", 0.3931, 0.1827, 0.7966], ["C", "2i", 0.4272, 0.0969, 0.3691], ["C", "2i", 0.4394, 0.7044, 0.2086], ["C", "2i", 0.47, 0.3742, 0.7201], ["C", "2i", 0.4907, 0.0966, 0.8716], ["O", "2i", -0.0111, 0.2837, 0.1694], ["O", "2i", 0.2461, 0.8811, 0.0838], ["O", "2i", 0.2604, 0.1631, 0.3002], ["O", "2i", 0.3163, 0.1487, 0.0719], ["O", "2i", 0.3027, 0.0032, 0.8844]], "relaxed_in": "r²SCAN+rVV10", "starting_structure": "a measured one from the Crystallography Open Database"}}, "values": {"exfoliation_energy_meV_per_Å2": 18.7, "exfoliation_energy_meV_per_atom": 21, "layer_band_gap_eV": 1.88, "layer_gap_is_direct": null, "layer_least_direct_gap_eV": 1.9, "layer_least_direct_gap_at": "Γ", "layer_band_gap_hse06_eV": 2.58, "layer_ionisation_energy_eV": 4.1, "layer_electron_affinity_eV": 2.22, "layer_magnetic_order": "antiferromagnetic", "layer_thickness_between_outermost_nuclei_Å": 11.64, "layer_strain_when_freed_percent": {"least": -1.4, "greatest": -0.1}, "layer_spacing_in_the_crystal_Å": 8.5, "shortest_contact_between_layers_Å": 1.92}, "ground_state": {"method": "r²SCAN+rVV10", "program": "dft", "energy_above_hull_meV_per_atom": 194, "magnetic_order": "antiferromagnetic"}, "notes_on_the_results": {"notes": ["The layer changes its shape when it's freed, with atoms moving by up to 0.8 Å.", "The layer's gap comes out indirect, with its valence top at k = (0.5, 0) and its conduction bottom at k = (0, 0.5), but by under 0.1 eV, too little for the method to settle.", "In HSE06, by the DFT code, at the same positions and without spin–orbit coupling, the layer's gap is 2.58 eV. The crystal's gap in HSE06 is 2.71 eV.", "The cell given is the layer's magnetic one, with 2 times the area of its chemical cell."]}, "run_times": {"this_property": ["r²SCAN+rVV10 single point, 11 runs (142 atoms, spin-polarised): from 59 s (6 k-points, cell with vacuum) to 94 s (24 k-points) on 16 vCPUs (AMD EPYC), summing to 13 min.", "r²SCAN+rVV10 relaxation in a fixed cell, 7 runs (142 atoms, spin-polarised): from 2.7 min (24 k-points, 13 steps) to 4.1 min (6 k-points, cell with vacuum, 16 steps) on 16 vCPUs (AMD EPYC), summing to 22 min.", "r²SCAN+rVV10 single point with band energies, 2 runs (142 atoms, 6 k-points, spin-polarised, cell with vacuum): 2.5 min (bands at 20 k-points) and 3.8 min (bands at 44 k-points) on 16 vCPUs (AMD EPYC).", "HSE06 single point with band energies, 2 runs (142 atoms, spin-polarised): 2.2 min (4 k-points, bands at 4 k-points) and 4.4 min (2 k-points, bands at 3 k-points, cell with vacuum) on 32 vCPUs.", "Together these used 15 vCPU-hours."]}}